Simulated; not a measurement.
{"formula": "BaMgTl", "space_group": "P4/nmm", "property": "relaxed structure and formation energy", "method": {"name": "r²SCAN", "program": "our DFT code", "known_error": "On alloys and other crystals with few anions or none in our tests, it missed measured formation enthalpies by 0.05 eV per atom and volumes by 1.5% on average. Its competing phases and elements may have used any of our builds. Put on one zero, their energies agreed within 0.13 meV per atom in nine of ten, but about one magnetic run in fifty ended in another state."}, "notes": ["A learned potential took the relaxation's first steps, and DFT finished it. No distortion of lower symmetry was looked for, except any that an order of spins or orbitals brings, so the crystal may be unstable against one.", "The values with spin–orbit coupling rest on a further run, with no atom moved. All the others leave it out. In our tests on six compounds, our DFT code and VASP differed by 0.01 eV per atom on average in the coupling's effect on the formation energy.", "The hull is built from a list of measured and predicted phases of these elements, in the same method. Most of those were relaxed by a learned potential and then loosely by DFT, which in a few left the potential's cell as it was.", "Without spin–orbit coupling, which lowers free atoms of Tl, Pb, Bi and Po, the cohesive energy is too high.", "The states at the Fermi level are averaged over about 0.1 eV.", "The formation energy is relative to bcc Ba, hcp Mg and hcp Tl.", "Our list of phases has no other structure of this formula, so none was compared."], "structure": {"origin_choice": 2, "cell": {"a": 4.983, "c": 8.267}, "sites": [["Ba", "2c", 0.25, 0.25, 0.3318], ["Mg", "2a", 0.75, 0.25, 0], ["Tl", "2c", 0.25, 0.25, 0.7904]], "relaxed_in": "r²SCAN", "before_relaxation": {"source": "a calculated one from the Open Quantum Materials Database", "space_group": "P4/nmm", "origin_choice": 2, "cell": {"a": 4.992, "c": 8.309}, "sites": [["Ba", "2c", 0.25, 0.25, 0.3314], ["Mg", "2a", 0.75, 0.25, 0], ["Tl", "2c", 0.25, 0.25, 0.7884]]}}, "values": {"formation_energy_eV_per_atom": -0.406, "energy_above_hull_meV_per_atom": 0, "cohesive_energy_eV_per_atom": 2.35, "band_gap_eV": 0.0, "states_at_fermi_level_per_eV_per_atom": 0.65, "unenhanced_sommerfeld_coefficient_mJ_per_K2_per_mol_of_atoms": 1.53, "density_g_per_cm3": 5.92, "volume_Å3_per_atom": 34.21, "magnetic_order": "none", "formation_energy_with_spin_orbit_eV_per_atom": -0.459, "band_gap_with_spin_orbit_eV": 0.0, "states_at_fermi_level_with_spin_orbit_per_eV_per_atom": 0.58, "dimensions_of_bonding": 3, "is_polar": false, "nearest_neighbours_Å": {"Mg–Tl": 3.03, "Ba–Tl": 3.67}, "neighbours": {"Ba": "5 Tl (4 at 3.67 and 1 at 3.79 Å), 4 Mg at 3.71 Å and 4 Ba at 4.49 Å [1 more Tl at 4.48 Å]", "Mg": "4 Tl at 3.03 Å, 4 Mg at 3.52 Å and 4 Ba at 3.71 Å [distorted cuboctahedron]", "Tl": "4 Mg at 3.03 Å and 5 Ba (4 at 3.67 and 1 at 3.79 Å)"}, "lowest_mixture_of_other_formulas": [{"formula": "BaTl", "space_group": "Cmcm", "share_of_atoms": 0.54, "formation_energy_eV_per_atom": -0.531, "structure_is_by_analogy": true}, {"formula": "Ba2Mg17", "space_group": "R-3m", "share_of_atoms": 0.302, "formation_energy_eV_per_atom": -0.068, "structure_is_from": "the Materials Project"}, {"formula": "BaMg2Tl2", "space_group": "I4/mmm", "share_of_atoms": 0.159, "formation_energy_eV_per_atom": -0.354, "structure_is_from": "OQMD"}], "energy_above_that_mixture_meV_per_atom": -42}, "notes_on_the_results": {"notes": ["The relaxed crystal is itself among the listed phases, one from OQMD.", "No lower state came from starting with parallel or opposed spins."]}, "run_times": {"relaxation_and_ground_state": ["The learned potential PET-MAD, first guess at the structure, which DFT may not use (6 atoms): 10 s on 4 vCPUs (AMD EPYC).", "Our DFT code, r²SCAN single point, 10 runs: from 3 s (6 atoms, 150 k-points, light settings) to 8 s (12 atoms, 100 k-points, spin-polarised, light settings) on 4 vCPUs (AMD EPYC), summing to 52 s.", "Our DFT code, r²SCAN single point, 2 runs (12 atoms, 96 k-points, spin-polarised, light settings): 5 to 7 s each on 16 vCPUs (AMD EPYC).", "Our DFT code, r²SCAN relaxation (6 atoms, 192 k-points, 4 steps): 7 s on 4 vCPUs (AMD EPYC).", "Our DFT code, r²SCAN single point with band energies (6 atoms, 216 k-points, bands at 123 k-points): 9 s on 4 vCPUs (AMD EPYC).", "Our DFT code, r²SCAN single point with density of states (6 atoms, 108 k-points, 864-point k-mesh for the density of states): 6 s on 4 vCPUs (AMD EPYC).", "Our DFT code, r²SCAN+SOC single point with density of states (6 atoms, 108 k-points, 864-point k-mesh for the density of states): 11 s on 16 vCPUs (Intel Xeon).", "Together these used 12 vCPU-minutes."]}}